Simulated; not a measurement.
{"material": "amorphous Si₅₁C₂₅H₁₉O₅ at 1.943 g/cm³", "family": "covalent amorphous films", "design": {"base": "Si", "second": "O", "second_percent": 5, "third": "H", "third_percent": 19, "fourth": "C", "fourth_percent": 25, "packing": 82}, "nominal_atomic_percent": {"C": 25.0, "H": 19.0, "O": 5.0, "Si": 51.0}, "method": "One cell of this glass, which learned potentials quenched from the melt and DFT then relaxed. One cell's values scatter about the glass's. Springs hindered gas molecules from forming while it was hot, and O from bonding to C or H. The density is an input. So fast a quench leaves far more dangling bonds than a real film has, and the composition may really crystallise or unmix. VASP then calculated the cells in r²SCAN+rVV10 at one k-point, without spin. A cell counts as relaxed if no force is over 0.15 eV/Å. A learned potential proposes how the ions follow a strain or a field, and directions in which it slides are pinned. That can leave one cell's modulus a fifth too high. The moduli are Voigt's averages, an upper bound. Neighbours are counted within 0.4 Å of the sum of their covalent radii but not across four-membered rings, and their means are over the atoms other than hydrogen. The mean bond length averages each kind of bond's median, and leaves out bonds to hydrogen. The formation energy is from the elements' crystals and molecules, whose runs had their own cutoff and k-meshes, with no correction. The electrons' responses are plain r²SCAN's. The spectrum is of independent electrons on a finer mesh, with the empty bands raised by HSE06's shift. The index is at 633 nm, from ε∞ in a finite field, with that spectrum's dispersion. A defect's absorption can pull a cell's index below √ε∞.", "check_against_measurements": {"summary": "Against measurements on deposited films, at their measured densities, this method's mean error, and its root-mean-square error in a change, were: Young's modulus 15% high and 31% (9 cases, and 4 with no value); index 31% high and 76% (10 cases, and 7 with no value); dielectric constant κ 4% low and 23% (13 cases, and 1 with no value). Over amorphous materials of all sorts, they were 1% high and 2% for 50 bond lengths, and 1% high and 13% for 53 coordination numbers. The index did no better than predicting no change. No formation energy or thermal conductivity was compared.", "properties": {"Young's modulus": {"bar": "missed, with an error in a change of 31%, against a bar of 22% and 143% for predicting no change", "least_change_taken_as_resolved": "37%"}, "dielectric constant κ": {"bar": "missed, with an error in a change of 23%, against a bar of 15% and 40% for predicting no change", "least_change_taken_as_resolved": "27%"}, "mean bond length": {"bar": "missed, with an error in a change of 2.7% among films, against a bar of 2% and 22% for predicting no change", "least_change_taken_as_resolved": "4%"}, "mean coordination number": {"bar": "missed, with an error in a change of 13% (15% among films), against a bar of 10% and 69% for predicting no change", "least_change_taken_as_resolved": "17%"}}, "failed": {"refractive index": "an error in a change of 76%, against a bar of 3.5% and 18% for predicting no change"}}, "atoms_in_the_cell": {"C": 29, "H": 22, "O": 6, "Si": 59}, "density_g_per_cm3": 1.943, "youngs_modulus_gpa": 82.854, "mean_coordination": 3.723, "mean_bond_length_angstrom": 2.014, "formation_energy_ev_per_atom": 0.021, "pressure_gpa": -4.801, "bulk_modulus_gpa": 42.334, "shear_modulus_gpa": 35.293, "hse06_gap_between_levels_at_gamma_ev": 0.619, "failures": ["It gave no response to a field. Its Born charges missed their sum rule by over 0.1 e an atom, as a stalled run's can, and it is left out."], "structure_from_the_learned_potential": {"cubic_cell_side_angstrom": 12.198, "positions_angstrom": {"C": [[3.675, 3.717, 1.531], [0.124, 9.707, 8.466], [1.965, 11.607, 1.775], [1.986, 1.735, 11.769], [2.79, 10.1, 8.934], [1.451, 8.062, 10.918], [3.256, 10.231, 4.123], [10.48, 8.19, 7.03], [6.08, 11.392, 3.861], [7.92, 7.058, 5.612], [3.798, 9.096, 1.056], [12.193, 10.286, 3.817], [0.879, 11.407, 10.988], [10.561, 11.248, 6.593], [6.595, 4.509, 7.091], [5.62, 2.171, 8.333], [8.1, 0.507, 9.503], [5.432, 1.186, 1.218], [7.58, 11.652, 7.099], [5.499, 9.443, 6.309], [11.175, 1.21, 5.243], [5.967, 8.536, 3.468], [2.892, 1.1, 9.173], [4.419, 0.314, 6.221], [8.338, 9.664, 5.137], [3.903, 11.648, 11.472], [5.373, 11.458, 8.965], [1.547, 8.641, 6.224], [1.455, 11.401, 5.975]], "H": [[2.148, 6.819, 0.961], [0.569, 6.923, 7.986], [6.259, 3.598, 2.482], [9.694, 2.668, 1.645], [0.473, 3.93, 11.317], [2.314, 7.861, 6.203], [8.655, 2.22, 4.757], [10.228, 1.685, 10.794], [5.17, 1.822, 3.946], [0.965, 3.441, 1.569], [11.581, 1.319, 2.206], [3.83, 6.778, 11.571], [1.932, 5.549, 2.526], [11.519, 6.636, 12.062], [3.55, 4.792, 4.017], [6.076, 7.574, 0.89], [11.19, 9.574, 11.6], [11.704, 3.495, 3.706], [7.194, 6.108, 3.061], [7.741, 8.829, 7.739], [8.051, 2.213, 11.65], [1.139, 1.793, 3.871]], "O": [[9.454, 4.63, 6.507], [8.605, 6.351, 8.267], [5.454, 5.962, 4.892], [4.296, 6.51, 2.327], [1.045, 8.934, 1.583], [10.841, 7.285, 9.728]], "Si": [[5.759, 0.879, 4.978], [0.503, 10.463, 1.963], [6.65, 6.879, 4.206], [5.95, 3.999, 8.907], [0.619, 4.605, 9.995], [5.675, 11.228, 7.14], [1.561, 9.828, 4.83], [10.087, 1.307, 2.124], [5.423, 11.77, 2.056], [4.085, 8.699, 9.152], [8.123, 5.596, 6.852], [9.079, 9.966, 1.973], [9.51, 8.186, 5.374], [6.732, 2.559, 6.83], [10.657, 0.955, 7.07], [10.206, 6.775, 8.3], [6.226, 0.827, 9.567], [5.025, 9.791, 4.527], [6.072, 9.989, 9.945], [3.368, 2.369, 10.62], [10.634, 9.283, 3.53], [8.869, 1.118, 11.065], [3.358, 5.17, 2.598], [10.53, 9.967, 7.916], [12.129, 6.83, 10.722], [11.911, 11.649, 5.334], [5.104, 5.531, 6.452], [2.999, 11.964, 5.046], [10.879, 4.641, 7.453], [9.488, 1.029, 4.39], [2.198, 2.687, 1.219], [11.582, 10.923, 12.11], [0.141, 8.185, 7.326], [2.316, 0.893, 2.88], [7.25, 8.731, 6.348], [2.223, 12.091, 12.163], [2.959, 4.613, 9.521], [3.655, 11.609, 9.597], [0.812, 3.787, 6.623], [3.912, 1.711, 7.631], [5.038, 7.903, 1.901], [5.165, 2.846, 1.806], [1.15, 1.067, 10.121], [3.03, 7.0, 10.336], [3.176, 4.065, 7.175], [11.989, 2.659, 8.48], [1.647, 10.205, 7.429], [3.406, 10.533, 2.271], [2.121, 8.22, 0.55], [9.561, 11.843, 0.579], [8.836, 11.33, 5.747], [8.366, 1.117, 7.723], [5.028, 1.005, 11.64], [7.351, 9.948, 3.534], [8.225, 10.878, 8.821], [1.215, 9.775, 9.978], [0.075, 2.593, 4.74], [4.826, 7.88, 7.204], [4.979, 10.324, 0.069]]}}, "structure_relaxed_by_dft": {"cubic_cell_side_angstrom": 12.198, "positions_angstrom": {"C": [[3.625, 3.746, 1.537], [0.114, 9.707, 8.46], [1.961, 11.628, 1.76], [1.963, 1.761, 11.755], [2.785, 10.122, 8.935], [1.464, 8.083, 10.924], [3.269, 10.229, 4.118], [10.49, 8.14, 7.037], [6.097, 11.37, 3.837], [7.907, 7.055, 5.614], [3.802, 9.108, 1.052], [12.169, 10.312, 3.795], [0.861, 11.434, 10.968], [10.557, 11.204, 6.557], [6.582, 4.512, 7.119], [5.626, 2.177, 8.36], [8.121, 0.516, 9.483], [5.437, 1.22, 1.225], [7.578, 11.663, 7.065], [5.516, 9.464, 6.299], [11.194, 1.202, 5.252], [5.985, 8.519, 3.453], [2.884, 1.123, 9.165], [4.419, 0.323, 6.214], [8.378, 9.654, 5.092], [3.904, 11.674, 11.462], [5.38, 11.453, 8.964], [1.563, 8.634, 6.227], [1.447, 11.39, 5.958]], "H": [[2.136, 6.824, 0.977], [0.628, 6.906, 8.008], [6.182, 3.617, 2.554], [9.932, 2.617, 1.637], [0.429, 3.946, 11.212], [2.27, 7.797, 6.157], [8.684, 2.233, 4.656], [10.264, 1.644, 10.851], [5.146, 1.803, 3.943], [0.89, 3.436, 1.577], [11.683, 1.118, 2.248], [3.833, 6.823, 11.623], [1.873, 5.568, 2.565], [11.508, 6.717, 12.088], [3.514, 4.804, 4.05], [6.033, 7.502, 0.878], [11.205, 9.551, 11.555], [11.646, 3.538, 3.802], [7.194, 6.085, 3.056], [7.755, 8.832, 7.718], [8.075, 2.199, 11.65], [1.238, 1.999, 3.982]], "O": [[9.444, 4.656, 6.522], [8.579, 6.376, 8.285], [5.452, 5.952, 4.894], [4.23, 6.545, 2.379], [1.062, 8.94, 1.62], [10.844, 7.294, 9.738]], "Si": [[5.778, 0.885, 4.974], [0.5, 10.474, 1.951], [6.653, 6.866, 4.191], [5.943, 3.992, 8.949], [0.567, 4.658, 9.894], [5.68, 11.251, 7.134], [1.556, 9.815, 4.816], [10.19, 1.227, 2.113], [5.429, 11.785, 2.047], [4.062, 8.716, 9.158], [8.113, 5.606, 6.865], [9.035, 9.786, 1.804], [9.536, 8.129, 5.353], [6.717, 2.567, 6.83], [10.671, 0.906, 7.098], [10.199, 6.738, 8.327], [6.238, 0.815, 9.569], [5.053, 9.796, 4.495], [6.09, 9.97, 9.932], [3.368, 2.378, 10.618], [10.542, 9.369, 3.534], [8.886, 1.092, 11.07], [3.308, 5.194, 2.629], [10.525, 9.93, 7.886], [12.134, 6.844, 10.746], [11.905, 11.641, 5.317], [5.095, 5.502, 6.439], [3.007, 11.943, 5.056], [10.834, 4.549, 7.551], [9.527, 1.034, 4.361], [2.133, 2.716, 1.193], [11.579, 10.904, 12.084], [0.159, 8.161, 7.349], [2.364, 0.914, 2.833], [7.29, 8.759, 6.313], [2.218, 12.115, 12.14], [2.958, 4.625, 9.56], [3.655, 11.641, 9.587], [0.773, 3.776, 6.765], [3.92, 1.73, 7.635], [5.027, 7.892, 1.9], [5.115, 2.865, 1.843], [1.114, 1.113, 10.104], [3.046, 7.014, 10.366], [3.151, 4.071, 7.195], [11.922, 2.515, 8.479], [1.645, 10.204, 7.421], [3.406, 10.544, 2.256], [2.121, 8.228, 0.559], [9.548, 11.797, 0.581], [8.85, 11.323, 5.718], [8.378, 1.129, 7.679], [5.031, 1.039, 11.634], [7.402, 9.911, 3.471], [8.238, 10.9, 8.791], [1.208, 9.791, 9.978], [0.078, 2.643, 4.812], [4.792, 7.942, 7.187], [4.976, 10.331, 0.044]]}}, "run_times": ["melt and quenches on learned NEPs in LAMMPS, and an anneal on PET-MAD-S 1.6, 6 runs (115 to 117 atoms): 4,020 to 9,848 s each on 4 vCPUs (AMD EPYC, Intel Xeon).", "r²SCAN+rVV10 relaxation in VASP, 6 runs (115 to 117 atoms): 718 to 2,628 s each on 16 vCPUs (AMD EPYC).", "r²SCAN response to a field in VASP, 3 runs (115 to 116 atoms): 2,750 to 3,285 s each on 16 vCPUs (AMD EPYC).", "r²SCAN response to a field in VASP (again, by damped steps, as the Born charges had missed their sum rule), 2 runs (115 to 116 atoms): 4,584 to 5,386 s each on 16 vCPUs (AMD EPYC, Intel Xeon).", "r²SCAN+rVV10 force constants in VASP, 2 runs (115 to 116 atoms): 695 to 1,453 s each on 16 vCPUs (AMD EPYC).", "r²SCAN+rVV10 elastic constants in VASP, 6 runs (115 to 117 atoms): 1,478 to 4,013 s each on 16 vCPUs (AMD EPYC).", "HSE06 levels in VASP, 4 runs (115 to 116 atoms): 114 to 216 s each on 16 vCPUs (AMD EPYC).", "r²SCAN optical spectrum in VASP, 4 runs (115 to 116 atoms): 458 to 956 s each on 16 vCPUs (AMD EPYC).", "r²SCAN response to a field in VASP (again, by damped steps, as the Born charges had missed their sum rule), with no result: 7,881 s on 16 vCPUs (AMD EPYC).", "r²SCAN response to a field in VASP, with no result: 160 s on 16 vCPUs (AMD EPYC)."]}